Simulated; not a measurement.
{"formula": "RbAgAc2F8", "space_group": "Pmmm", "property": "Bader charges", "method": {"name": "r²SCAN, with Bader's analysis of the density", "program": "our DFT code", "known_error": "In our tests on over 100 crystals, our DFT code's and VASP's mean charges of an element differed by 0.01 e in the median, and by about 0.3 e at most, in perchlorates, where our DFT code's match a calculation with all the electrons."}, "notes": ["A Bader charge is not an oxidation state: in a salt it's usually smaller, and in an alloy it also counts how the atoms share the space.", "Our own script averages the atoms' charges, and gives any maximum of the density on a bond between two like atoms of a non-metal or metalloid to those atoms.", "The values leave out spin–orbit coupling.", "The remaining notes are on the crystal's structure and ground state.", "r²SCAN puts Cu's and Ag's filled d levels too high, so such a compound's gap is typically 1 to 2 eV too narrow, and can close.", "With spin–orbit coupling a gap in r²SCAN is usually too narrow, so it needn't be nearer the real one than the gap without."], "structure": {"cell": {"a": 4.234, "b": 6.137, "c": 8.428}, "sites": [["Rb", "1a", 0, 0, 0], ["Ag", "1c", 0, 0, 0.5], ["Ac", "2t", 0.5, 0.5, 0.2553], ["F", "2o", 0.5, 0.2851, 0], ["F", "2p", 0.5, 0.2673, 0.5], ["F", "4u", 0, 0.2766, 0.2635]], "relaxed_in": "r²SCAN", "starting_structure": "a calculated one from the Alexandria database"}, "values": {"mean_charges_e": {"Rb": 0.9, "Ag": 0.81, "Ac": 2.48, "F": -0.83}, "mean_basin_volumes_Å3": {"Rb": 23.5, "Ag": 21.1, "Ac": 21.5, "F": 15.7}}, "ground_state": {"method": "r²SCAN", "program": "our DFT code", "energy_above_hull_meV_per_atom": 67, "magnetic_order": "none"}, "notes_on_the_results": {"notes": ["The basins leave out 3% of the cell, where the density is under 0.001 electrons per bohr³.", "The remaining notes are on the crystal's structure and ground state.", "The crystal's relaxation began in space group P2/m with 12 atoms in the primitive cell, and ended within 0.03 Å of the higher symmetry of space group Pmmm."]}, "run_times": {"this_property": ["Our DFT code, r²SCAN single point with Bader charges (12 atoms, 192 k-points): 31 s on 4 vCPUs (Intel Xeon)."]}}